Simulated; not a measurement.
{"formula": "NaNd3GeS7", "space_group": "P6_3", "property": "large polarons", "method": {"name": "r²SCAN, by Fröhlich's model and Feynman's solution of it, from the band masses, the Born charges and the vibrations at Γ", "program": "our DFT code", "known_error": "In our tests on six simple semiconductors and halides, the electrons' coupling lay within 20% of the value that follows from measurements in five (listed by Devreese, arXiv:cond-mat/0004497) and was half of it in CuCl (whose measured phonon we took from memory), and holes, edges of d or f bands and compounds of Pb, Bi or Po weren't tested; none of those tests used our PAW files with 4f in the core."}, "notes": ["With 4f held in the core, the band edges are those of the other electrons, and the real crystal may have a 4f level between them.", "Masses are in electron masses, at the polar phonons' energy from each band edge, and α is the Fröhlich coupling. The model leaves out short-range forces, which can trap a carrier whatever its α.", "Here k is in the reciprocal vectors of the cell that is given.", "The remaining notes are on the crystal's structure and ground state.", "Nd is calculated as trivalent, with its 4f electrons held in the core, so their moment and levels are left out. Its PAW file is pslibrary's, regenerated with an added f projector that was set by agreement with VASP.", "The gap in r²SCAN is usually too narrow, but the 4f levels that are left out, above all Pr's and Tb's, can really lie inside a wide gap, and make the real one narrower still."], "values": {"electron_frohlich_coupling": 1.72, "electron_polaron_binding_meV": 57, "electron_polaron_mass_m_e": 1.2, "hole_frohlich_coupling": 2.31, "hole_polaron_binding_meV": 77, "hole_polaron_mass_m_e": 2.5, "mean_longitudinal_polar_phonon_meV": 32}, "structure": {"cell": {"a": 10.282, "c": 5.846}, "sites": [["Na", "2a", 0, 0, 0], ["Nd", "6c", 0.127, 0.3603, 0.2702], ["Ge", "2b", "1/3", "2/3", 0.8542], ["S", "2b", "1/3", "2/3", 0.4806], ["S", "6c", 0.0915, 0.2576, 0.7482], ["S", "6c", 0.1075, 0.5874, 0.0082]], "relaxed_in": "r²SCAN", "starting_structure": "a calculated one from the Materials Project"}, "ground_state": {"method": "r²SCAN", "program": "our DFT code", "energy_above_hull_meV_per_atom": 3, "magnetic_order_without_4f_moments": "none"}, "notes_on_the_results": {"notes": ["ε∞ is 6.48 and ε₀ is 15.4, and 1/ε∞ − 1/ε₀, as a mean over directions, is 0.0891. The longitudinal polar modes that screen most lie between 19 and 48 meV.", "Electrons, at K: the conductivity mass is 0.84, and α uses ⟨√m⟩² = 0.87. Summed over the polar modes, α is 1.72, and with a mean phonon of 33 meV the length √(ħ/2mω) is 11.6 Å. The polaron is bound by 57.3 meV, and its mass is 1.2.", "Holes, at a point near k = (0, 0, 0.05): the conductivity mass is 1.6, and α uses ⟨√m⟩² = 1.5, over 2 bands. Summed over the polar modes, α is 2.31, and with a mean phonon of 32 meV the length √(ħ/2mω) is 8.8 Å. The polaron is bound by 77.1 meV, and its mass is 2.5. The bands' mixing, which is left out, would make the polaron heavier."]}, "run_times": {"this_property": ["Our DFT code, r²SCAN DFPT Γ-point phonons, permittivity and Born charges with their ground state (24 atoms, 45 k-points, 96-point k-mesh for the field's response in a reduced basis): 28 min on 16 vCPUs (Intel Xeon).", "Our DFT code, r²SCAN single point with band energies, 2 runs (24 atoms, 36 k-points): 57 s (bands at 64 k-points) and 59 s (bands at 71 k-points) on 16 vCPUs (Intel Xeon).", "Our DFT code, r²SCAN single point with band energies, 2 runs (24 atoms, 36 k-points, bands at 1 k-point): 23 to 26 s each on 4 vCPUs (Intel Xeon).", "Together these used 8.1 vCPU-hours."]}}